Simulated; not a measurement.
{"formula": "Ba2YIrO6", "space_group": "Fm-3m", "property": "phonon-limited electrical resistivity", "method": {"name": "Harmonic phonons and their coupling to each spin's electrons by linear response in PBEsol, without spin–orbit coupling, and then the Boltzmann equation with the spins held in the ground state's order, whose result our own script scales to the converged plasma energies", "program": "dft", "known_error": "It leaves out magnons and disorder of the spins, and in our tests it gave 0.24 to 0.79 times the measured resistivities of seven magnets that are ordered at 300 K, and Fe's current a polarisation of 21%, against 77% measured in a film (arXiv:2412.20531)."}, "notes": ["The mesh of phonons stands for a supercell 12 Å wide.", "The current is shared between the spins by Ziman's formula, as if only phonons scattered, and no collision flipped a spin.", "Magnons and disorder of the spins are left out. They add to the resistivity and mix the two spins' currents, the more so the nearer the ordering temperature is, which isn't calculated here. Spin–orbit coupling, which mixes the spins, is left out too, and may matter with Ir.", "A magnet's phonons are interpolated plainly, with no correction from the mesh for the Fermi surface, which can put λ a fifth or more off.", "These numbers are for spins that are held in order, which can itself make directions differ. If the real crystal orders only below 300 K, or not at all, then at 300 K its current isn't polarised, and any disordered moments may scatter more than the phonons do.", "It's in PBEsol since we don't run r²SCAN's linear response on magnets.", "The remaining notes are on the crystal's structure and ground state.", "Without a U, r²SCAN can turn an insulating oxide or halide with moments into a metal.", "The magnetic orders were compared without spin–orbit coupling, which is strong on Ir, and can change which is lowest.", "r²SCAN can give a metal moments that are too large, or that the real one lacks, and can choose the wrong order."], "caution": "Some of these results are doubtful; see the notes after them.", "structure": {"cell": {"a": 8.356}, "sites": [["Ba", "8c", 0.25, 0.25, 0.25], ["Y", "4a", 0, 0, 0], ["Ir", "4b", 0.5, 0.5, 0.5], ["O", "24e", 0.2649, 0, 0]], "relaxed_in": "r²SCAN", "starting_structure": "a calculated one from the Materials Project"}, "values": {"resistivity_300K_microohm_cm": 64, "current_weighted_mean_free_path_300K_nm": 6.0, "currents_spin_polarisation_towards_the_majority_percent": -100, "carriers_by_spin": {"majority": {"has_next_to_no_states_at_fermi_level": true}, "minority": {"plasma_energy_eV": 1.9, "states_at_fermi_level_per_eV_per_atom": 0.31, "electron_phonon_coupling_lambda": 0.26, "transport_electron_phonon_coupling": 0.28}}}, "ground_state": {"method": "r²SCAN", "program": "dft", "energy_above_hull_meV_per_atom": 0, "magnetic_order": "ferromagnetic"}, "notes_on_the_results": {"notes": ["The values aren't for the structure given, but for the one to which it relaxes again in PBEsol, where its volume is 2.0% smaller. The moments within its atoms' spheres are 4% below the ground state's, and its net moment is 2.00 μB per formula unit, against the ground state's 2.00.", "Any mean free path isn't scaled to the converged plasma energies, and its convergence wasn't checked. With an eighth of the points on the mesh for the Fermi surface, the resistivity differs by 9%. For a spin that carries much of the current, the density of states on the mesh for the Fermi surface is 3% below the converged one, so λ is probably about as much too low. The phonons' own mesh wasn't refined.", "The remaining notes are on the crystal's structure and ground state.", "The Ir ions lie on a symmetry axis and, by a rough count from the net moment, may have their d level partly filled. Uniform strains that split it led to no clearly lower state, but no run started from a Jahn–Teller distortion that alternates from ion to ion. So r²SCAN could have missed a gap that needs such a distortion, or an order of the orbitals or charges.", "By the formula's charges, its Ir has four 5d electrons, and in an octahedron spin–orbit coupling usually leaves such an ion with no moment (J = 0). So the real crystal may well have no moments on Ir, and no order of them. In our tests K₂OsBr₆ and Ba₂YIrO₆ kept their moments even with the coupling, though both are really non-magnetic (Warzanowski et al., doi:10.1103/PhysRevB.108.125120, 2023; and Hammerath et al., arXiv:1707.06027, 2017)."]}, "run_times": {"this_property": ["PBEsol single point, 2 runs (10 atoms, spin-polarised): 7 s (4×4×4 k-mesh) and 11 s (9×9×9 k-mesh) on 4 vCPUs (AMD EPYC).", "PBEsol relaxation (10 atoms, 7×7×7 k-mesh, spin-polarised, 5 steps): 11 s on 4 vCPUs (AMD EPYC).", "PBEsol DFPT electron–phonon coupling with its ground state and Boltzmann resistivity (10 atoms, 6×6×6 k-mesh, 2×2×2 q-mesh, 18×18×18 fine k- and q-mesh, spin-polarised): 4.6 min on 16 vCPUs (AMD EPYC).", "Together these used 75 vCPU-minutes."]}}